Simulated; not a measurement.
{"formula": "Pu2TcN3", "space_group": "Immm", "property": "magnetic ground state among collinear orders", "method": {"name": "r²SCAN", "program": "dft", "known_error": "On compounds of Ce, Yb and the actinides in our tests, it told rightly whether a magnet has a net moment or is an antiferromagnet in 29 of 41, and gave moments to 30 of 43 that have no magnetic order."}, "notes": ["The moments are spins alone, and a site's is that within a sphere whose radius is about 0.4 of its atom's shortest bond.", "A label such as N2 counts that element's sites, in the structure's order.", "The values with spin–orbit coupling rest on a further run, with no atom moved and the spins started along c. All the others leave it out. A small change in an actinide's spin doesn't show that the coupling matters little.", "A partly filled 5f shell has several states in r²SCAN, and a calculation can end in one that is up to 0.1 eV per atom above the lowest, with another gap and another ranking of the magnetic orders. In our tests, r²SCAN's volumes for metals with moments on plutonium ran from 6% too small to 10% too large.", "The moments on plutonium are the spins alone, without the orbital moment, which opposes the spin and is usually as large or larger. The real moments on plutonium, and their order, may be quite different, and in many such metals they vanish.", "DFT can miss strong correlation in the 5f bands of plutonium, so the real states at the Fermi level may be quite different.", "r²SCAN can give a metal moments that are too large, or that the real one lacks, and can choose the wrong order."], "caution": "Some of these results are doubtful; see the notes after them.", "structure": {"cell": {"a": 3.375, "b": 3.803, "c": 12.686}, "sites": [["Pu", "4i", 0, 0, 0.3498], ["Tc", "2a", 0, 0, 0], ["N", "2d", 0.5, 0, 0.5], ["N", "4i", 0, 0, 0.1691]], "relaxed_in": "r²SCAN", "starting_structure": "a guess, made by putting other elements into another crystal's structure, and relaxing or resizing it with learned potentials"}, "values": {"magnetic_order": "antiferromagnetic", "kind_of_order_is_decided_in_this_method": true, "net_moment_μB_per_formula_unit": 0.0, "site_moments_μB": {"Pu": [3.87, -3.87], "Tc": [0.05, -0.05], "N2": [0.09, -0.09]}, "with_spin_orbit": {"sizes_of_spin_moments_μB": {"Pu": 3.63}}, "without_it_on_the_same_k_points": {"sizes_of_spin_moments_μB": {"Pu": 3.87}}, "list_of_orders": [{"order": "the ground state's order (spins opposed in all of the Pu–Pu pairs at 3.36 Å, half at 3.60 Å, none at 3.80 Å, all at 3.83 Å, all at 5.07 Å and none at 5.09 Å)", "energy_meV_per_magnetic_atom": -6.1}, {"order": "Pu opposed to Tc (spins opposed in all of the Pu–Tc pairs at 3.18 Å, none of the Pu–Pu pairs at 3.36 Å, none at 3.60 Å, none at 3.80 Å, none at 3.83 Å, none of the Tc–Tc pairs at 3.83 Å, all of the Pu–Tc pairs at 4.44 Å, none of the Pu–Pu pairs at 5.07 Å and none at 5.09 Å) (0.4 μB on Tc)", "energy_meV_per_magnetic_atom": 0}, {"order": "spins opposed in all of the Pu–Tc pairs at 3.18 Å, none of the Pu–Pu pairs at 3.36 Å, all at 3.60 Å, none at 3.80 Å, none at 3.83 Å, none of the Tc–Tc pairs at 3.83 Å, none of the Pu–Tc pairs at 4.44 Å, none of the Pu–Pu pairs at 5.07 Å and none at 5.09 Å (0.4 μB on Tc)", "energy_meV_per_magnetic_atom": 4.9}]}, "ground_state": {"method": "r²SCAN", "program": "dft", "energy_above_hull_meV_per_atom": 0}, "notes_on_the_results": {"notes": ["By their coarse meshes of k-points, the list's energies can be several meV off.", "Spins are opposed in all of the Pu–Pu pairs at 3.38 Å and in half at 3.59 Å. The spins form alternating (110) layers, 2.5 Å apart. The pairs that N bridges at over 140° are Pu–N–Pu at 5.09 Å (169 to 180°), 1/3 opposed.", "This is the lowest state found from 12 collinear starts. The list's distances and energies, per Pu, are from rougher runs with fewer k-points, on the structure relaxed from parallel spins. With the two compared states relaxed and with the full k-points, this state lies 10.8 meV per Pu below the state that parallel spins led to. Some spins of a parallel start turned over by themselves, so there is no relaxed parallel state to compare with. The list leaves out further states, from +24 up.", "In its magnetic order, a distortion strains the crystal by up to 0.5%, which is averaged out in the structure that is given."]}}